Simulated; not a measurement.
{"formula": "CuMn5Cl12", "space_group": "C2/m", "property": "Bader charges", "method": {"name": "r²SCAN+U+rVV10 (U = 1.7 eV on Mn), with Bader's analysis of the density", "program": "our DFT code", "known_error": "In our tests on over 100 crystals, our DFT code's and VASP's mean charges of an element differed by 0.01 e in the median, and by about 0.3 e at most, in perchlorates, where our DFT code's match a calculation with all the electrons."}, "notes": ["Sites are numbered by element in the order of the structure's list, and are given only where an element's atoms differ by 0.05 e or more.", "A Bader charge is not an oxidation state: in a salt it's usually smaller, and in an alloy it also counts how the atoms share the space.", "Our own script averages the atoms' charges, and gives any maximum of the density on a bond between two like atoms of a non-metal or metalloid to those atoms.", "The remaining notes are on the crystal's structure and ground state.", "r²SCAN binds monovalent Cu in halides too weakly against divalent Cu and the metal, by 0.3 to 0.5 eV for each Cu atom in our tests against measurement. So it makes the real CuCl, CuBr and CuI unstable, and halides with less Cu too stable.", "r²SCAN+U+rVV10 can choose the wrong magnetic order, or give one to a crystal that really has none."], "caution": "The crystal's structure or ground state is in some doubt; see the notes after the results.", "values": {"mean_charges_e": {"Cu": 1.03, "Mn": 1.45, "Cl": -0.69}, "charges_of_unlike_sites_e": {"Cl1": -0.72, "Cl2": -0.7, "Cl3": -0.63, "Cl4": -0.72}, "mean_basin_volumes_Å3": {"Cu": 10.6, "Mn": 11.2, "Cl": 28.1}}, "structure": {"cell": {"a": 6.422, "b": 10.849, "c": 11.771, "beta": 80.51}, "sites": [["Cu", "2a", 0, 0, 0], ["Mn", "2d", 0, 0.5, 0.5], ["Mn", "4g", 0, 0.3384, 0], ["Mn", "4h", 0, 0.1667, 0.5], ["Cl", "4i", 0.2043, 0, 0.3798], ["Cl", "4i", 0.389, 0, 0.8734], ["Cl", "8j", 0.117, 0.1557, 0.1126], ["Cl", "8j", 0.2043, 0.3328, 0.3787]], "relaxed_in": "r²SCAN+U+rVV10 (U = 1.7 eV on Mn)", "starting_structure": "a calculated one from the Alexandria database"}, "ground_state": {"method": "r²SCAN+U+rVV10", "program": "our DFT code", "energy_above_hull_meV_per_atom": 14, "magnetic_order": "ferrimagnetic", "kind_of_order_is_decided_in_this_method": false}, "notes_on_the_results": {"notes": ["The remaining notes are on the crystal's structure and ground state.", "The magnetic order is undecided, since the lowest states are too close to rank with confidence.", "The gap depends on the order: in r²SCAN+U+rVV10 and on the same k-points, another state, with opposed spins and no net moment, has a gap that is 0.06 eV wider.", "The crystal has moments on Cu, which has no U, and in our tests on such compounds the gap in r²SCAN+U+rVV10 was typically a third of HSE06's."]}, "run_times": {"this_property": ["Our DFT code, r²SCAN+U+rVV10 single point with Bader charges (18 atoms, 128 k-points, spin-polarised): 1.9 min on 16 vCPUs (Intel Xeon)."]}}